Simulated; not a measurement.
{"formula": "Be2B", "space_group": "Fm-3m", "property": "orbital make-up of the electronic states", "method": {"name": "r²SCAN, with Löwdin's projections of the states", "program": "our DFT code", "known_error": "In our tests on 61 crystals, our DFT code and VASP agreed within 0.05 eV on a centre and 1 point on a share nine times in ten, but another choice of orbitals often changes a share by 10 to 60% of itself, and typically moves a centre by 0.1 eV, or by 0.3 for an early metal's d and 0.7 for a metal's p."}, "notes": ["Our DFT code projects the states on free atoms' orbitals, made orthogonal by Löwdin's method, and our own script averages over energy, so counts and shares are approximate.", "A shell's centre is the mean energy of the middle 80% of its filled states, over all its element's atoms, and its marks are the means around their 10% and 90% points. Its count includes its share of the bonds, so a formally empty shell has one too.", "Energies are from the Fermi level, and states are counted down to −17 eV. A shell may have gaps between its marks, so its centre is a mean and needn't be a level. Weight in a distant band can pull a mark far out, and the centre too.", "Densities of states are of both spins, and are converged to about 5%, except beside narrow peaks and in dips. Those at the Fermi level are averaged over about 0.1 eV, so beside a steep edge they take in its tail.", "The remaining notes are on the crystal's structure and ground state.", "A real form can lie above another if it is made at high pressure or temperature. DFT can also misrank two forms, as r²SCAN puts rutile above anatase, and hcp Co above bcc."], "caution": "The crystal's structure or ground state is in some doubt; see the notes after the results.", "values": {"filled_shells": {"B 2p": {"electrons_per_atom": 2.6, "centre_eV": -2.88, "lower_mark_eV": -6.3, "upper_mark_eV": -0.6}}, "states_at_the_fermi_level_per_eV_per_atom": 0.24, "mean_states_per_eV_per_atom_in_ranges_from_the_fermi_level": {"−1.5 to 0 eV": 0.28, "−0.3 to 0 eV": 0.25, "0 to 0.3 eV": 0.23, "0 to 1.5 eV": 0.17}, "shares_at_the_fermi_level_percent": {"B 2p": 59, "the rest": 41}, "states_at_the_fermi_level_per_eV_per_atom_of_its_element": {"B 2p": 0.42}}, "structure": {"cell": {"a": 4.571}, "sites": [["Be", "8c", 0.25, 0.25, 0.25], ["B", "4a", 0, 0, 0]], "relaxed_in": "r²SCAN", "starting_structure": "a measured one from the Crystallography Open Database"}, "ground_state": {"method": "r²SCAN", "program": "our DFT code", "energy_above_hull_meV_per_atom": 106, "magnetic_order": "none"}, "notes_on_the_results": {"notes": ["Within 1.5 eV of the Fermi level the density of states, per eV and atom and averaged over about 0.1 eV, is highest (0.32) at the lower end of that range. Within 1.5 eV of the Fermi level it is lowest (0.094) at the upper end of that range.", "The rest of the states lies in shells that aren't named, such as most elements' outer s, or in no orbital, as between the atoms. At the Fermi level it is so large that the named shells are a poor description.", "The remaining notes are on the crystal's structure and ground state.", "Its volume ends 6% smaller than in the measured structure from which it began, which is beyond the usual error.", "Another structure of this formula, one from Alexandria in space group I4/mmm, lies 50 meV per atom below the crystal."]}, "run_times": {"this_property": ["Our DFT code, r²SCAN single point with density of states (3 atoms, 13×13×13 k-mesh, 25×25×25 k-mesh for the density of states): 3 s on 4 vCPUs (AMD EPYC)."]}}